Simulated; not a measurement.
{"formula": "ScTc2", "space_group": "P6_3/mmc", "property": "electric field gradients and quadrupole couplings", "method": {"name": "r²SCAN", "program": "dft", "known_error": "In our tests on 74 crystals, 83 quadrupole couplings of various elements lay typically 10% from the measured ones, and within 25% four times in five, though small ones can be far off."}, "notes": ["The gradients are for atoms at rest. Vzz is the tensor's principal value of largest size. A coupling is the size of eQVzz/h, for the isotope's tabulated quadrupole moment Q (Stone, IAEA, INDC(NDS)-0833, 2021). A site's number counts its element's sites in the structure's order."], "structure": {"cell": {"a": 5.209, "c": 8.564}, "sites": [["Sc", "4f", "1/3", "2/3", 0.0626], ["Tc", "2a", 0, 0, 0], ["Tc", "6h", 0.8277, 0.6554, 0.25]], "relaxed_in": "r²SCAN", "starting_structure": "a calculated one from the Materials Project"}, "values": {"sites": {"Sc": {"Vzz_1e21_V_per_m2": 0.16, "asymmetry": 0.0, "Vzz_axis": "along c (towards a neighbouring Sc)", "isotope": "45Sc", "quadrupole_coupling_size_MHz": 0.845, "highest_NQR_line_MHz": 0.181}, "Tc1": {"Vzz_1e21_V_per_m2": -8.62, "asymmetry": 0.0, "isotope": "99Tc", "quadrupole_coupling_size_MHz": 26.9, "highest_NQR_line_MHz": 4.48}, "Tc2": {"Vzz_1e21_V_per_m2": null}}}, "ground_state": {"method": "r²SCAN", "program": "dft", "energy_above_hull_meV_per_atom": 0, "magnetic_order": "none"}, "notes_on_the_results": {"notes": ["In 10²¹ V/m², Vzz comes out as +2.14 (asymmetry 0.44) at Tc2. That isn't given as a value, since it changes much with the k-points.", "At Tc1, a coarser mesh of k-points may change the gradient by up to a quarter, or by 0.04 × 10²¹ V/m² where it is small."]}, "run_times": {"this_property": ["r²SCAN single point with electric field gradients (12 atoms, 1,152 k-points): 13 s on 16 vCPUs (AMD EPYC).", "r²SCAN single point with electric field gradients (12 atoms, 600 k-points): 20 s on 4 vCPUs (AMD EPYC).", "Together these used 4.8 vCPU-minutes."]}}